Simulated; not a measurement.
{"formula": "MgH2", "space_group": "P4_2/mnm", "property": "refractive index and optical absorption", "method": {"name": "r²SCAN by independent particles, moved to HSE06's gap, without excitons, local fields, phonons or spin–orbit coupling", "program": "dft", "known_error": "In our tests on 54 crystals with direct gaps over 1.2 eV, it missed the refractive index measured below the gap by 3% on average, while Abbe numbers were about a quarter too high, and absorption near the edge was often only half the measured."}, "notes": ["Coordinates of k are in the reciprocal axes of the conventional cell.", "The remaining notes are on the crystal's structure and ground state.", "The gap in r²SCAN is typically 20 to 30% too narrow, by our tests."], "structure": {"cell": {"a": 4.485, "c": 2.996}, "sites": [["Mg", "2a", 0, 0, 0], ["H", "4f", 0.3047, 0.3047, 0]], "relaxed_in": "r²SCAN", "starting_structure": "a measured one from the Crystallography Open Database"}, "values": {"refractive_index_at_long_wavelengths": 1.85, "electronic_permittivity": 3.41, "refractive_index_at_589_nm": 1.89, "refractive_index_at_589_nm_by_polarisation": {"across c": 1.89, "along c": 1.9}, "birefringence_at_long_wavelengths": 0.01, "birefringence_at_589_nm": 0.01, "abbe_number": 25, "onset_of_direct_absorption_at_1_per_μm_eV": 5.78, "onset_above_band_gap_eV": 0.94, "onset_of_direct_absorption_at_10_per_μm_eV": 5.96, "direct_absorption_at_589_nm_per_μm": 0, "efficiency_of_an_ideal_solar_cell_0.5_μm_thick_by_direct_absorption_percent": 0.0}, "measured": ["The measured refractive index is 1.96, for light polarised along c, for the extraordinary ray at 589.3 nm (quoted by Isidorsson et al., arXiv:cond-mat/0305418, 2003).", "The measured refractive index is 1.95, for light polarised in the basal plane, for the ordinary ray at 589.3 nm (quoted by Isidorsson et al., arXiv:cond-mat/0305418, 2003).", "The exciton's binding lowers it too, and only some calculations include that. It can lie above a calculated one where the gap is indirect or forbidden, or where it is read from a Tauc plot, which depends on the kind of transition that is assumed.", "An index that is measured with visible or near-infrared light lies above its long-wavelength limit, and the more so the nearer the light is to the gap.", "Measured: refractive index 1.95 (alpha, rutile type, at 589.3 nm, in the basal plane, optical measurement).", "Measured: refractive index 1.96 (alpha, rutile type, at 589.3 nm, along c, optical measurement).", "Measured: refractive index 1.95 (at 589 nm, middle principal value).", "Measured: refractive index 1.96 (at 589 nm, greatest principal value)."], "ground_state": {"method": "r²SCAN", "program": "dft", "energy_above_hull_meV_per_atom": 0, "magnetic_order": "none"}, "notes_on_the_results": {"notes": ["Every transition is moved up by 0.53 eV, which makes the least direct gap 5.78 eV, as in HSE06. The band gap in HSE06 is 4.85 eV, and without phonons nothing is absorbed between the two.", "The transition across r²SCAN's least direct gap, at a point near k = (0.36, 0.36, 0.5), is allowed: its Kane energy 2|p|²/m is 3.00 eV, as a mean over polarisations (4.5 across c and 0.00 along c).", "Some polarisation reaches 1 per μm at 5.78 eV, and at 5.94 eV all of them do, a spread of 0.16 eV. By axis, it is first reached at 5.78 eV across c and 5.94 eV along c.", "Up to 13 eV, the mean ε₂, smoothed, has a peak of 12 at 7.2 eV.", "The onsets share the error of HSE06's gap. In our tests on crystals other than halides to which it gave 4 to 6 eV, HSE06 missed 14 measured band gaps by 0.4 eV on average, nearly always too narrow, and 28 edges of absorption by as much, either way."]}, "run_times": {"this_property": ["HSE06 single point with band energies (6 atoms, 108 k-points, bands at 6 k-points): 6 s on 16 vCPUs (AMD EPYC).", "r²SCAN single point with independent-particle optics, 2 runs (6 atoms, 300 k-points): 3 s (1 k-point for the optics, 11 empty bands) and 10 s (16 empty bands) on 4 vCPUs (AMD EPYC).", "Together these used 2.5 vCPU-minutes."]}}